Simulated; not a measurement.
{"formula": "Na2UO2(BO3)", "space_group": "Cmcm", "property": "electronic permittivity and Born charges", "method": {"name": "HSE06 perturbation theory, with the ions held, on the structure from r²SCAN+U (U = 1 eV on uranium), in its magnetic order", "program": "dft", "known_error": "In our tests of HSE06 on 15 magnetic insulators, beside four in which it gave no value or didn't finish, the electronic permittivity was typically 6% from the measured one, and no crystal's mean error was much over 10%, except in two compounds of Eu, whose values were 20 and 51% too high."}, "notes": ["The indices and the reflectance, at normal incidence, hold well below the gap and above the vibrations, and the polarisability is by Clausius and Mossotti's relation. A single permittivity is a mean over directions, and the single index and the reflectance follow from the mean electronic permittivity. The principal indices are listed lowest first, and the birefringence is their spread.", "Tensors have x along a and y in the plane of a and b, and a Born tensor is that of the atom at its site's listed position, with a row for each direction of the field. An element's sites are numbered in the structure's order.", "The structure's stability wasn't tested in HSE06.", "The values leave out spin–orbit coupling.", "The remaining notes are on the crystal's structure and ground state.", "The ground state's moments on uranium are the spins alone, without the orbital moments that spin–orbit coupling brings. The real moments on uranium, and their order, may be quite different, or they may vanish.", "In our tests on UO₂, CeO₂ and CeF₃, the gap in r²SCAN+U was about 1 to 3 eV too narrow (against the measured gaps in Chen and Kaltsoyannis, J. Phys. Chem. C 126, 11426, 2022; Lukens et al., Chemical Science, 2023; and Itoh et al., Journal of Luminescence, 2009).", "With spin–orbit coupling a gap in r²SCAN+U is usually too narrow, so it needn't be nearer the real one than the gap without.", "r²SCAN+U can choose the wrong magnetic order, or give one to a crystal that really has none."], "structure": {"cell": {"a": 9.941, "b": 6.626, "c": 6.972}, "sites": [["Na", "8e", 0.1873, 0, 0], ["U", "4c", 0, 0.356, 0.25], ["B", "4c", 0, 0.802, 0.25], ["O", "4c", 0, 0.0074, 0.25], ["O", "8f", 0, 0.3075, 0.5826], ["O", "8g", 0.1924, 0.3424, 0.25]], "relaxed_in": "r²SCAN+U (U = 1 eV on uranium)", "starting_structure": "a calculated one from the Open Quantum Materials Database"}, "values": {"electronic_permittivity": 2.99, "refractive_index": 1.73, "principal_refractive_indices": [1.72, 1.732, 1.736], "birefringence": 0.016, "reflectance_below_the_gap": 0.071, "electronic_polarisability_Å3_per_formula_unit": 10.9, "electronic_permittivity_tensor": [[2.96, 0, 0], [0, 3.01, 0], [0, 0, 3.0]], "born_charges_e": [{"site": "Na", "mean": 1.14, "tensor": [[1.26, 0, 0], [0, 1.08, 0.01], [0, 0.01, 1.09]]}, {"site": "U", "mean": 4.92, "tensor": [[5.34, 0, 0], [0, 4.48, 0], [0, 0, 4.94]]}, {"site": "B", "mean": 2.53, "tensor": [[1.03, 0, 0], [0, 3.59, 0], [0, 0, 2.98]]}, {"site": "O1", "mean": -2.07, "tensor": [[-1.01, 0, 0], [0, -3.91, 0], [0, 0, -1.3]]}, {"site": "O2", "mean": -2.13, "tensor": [[-0.76, 0, 0], [0, -2.2, 0.36], [0, 0.29, -3.43]]}, {"site": "O3", "mean": -1.7, "tensor": [[-3.18, 0.1, 0], [0.07, -0.96, 0], [0, 0, -0.97]]}]}, "ground_state": {"method": "r²SCAN+U", "program": "dft", "energy_above_hull_meV_per_atom": 0, "magnetic_order": "antiferromagnetic"}, "run_times": {"this_property": ["HSE06 single point (18 atoms, 3×3×3 k-mesh, spin-polarised): 1.7 min on 16 vCPUs (AMD EPYC).", "HSE06 DFPT permittivity and Born charges with their ground state (18 atoms, 3×3×3 k-mesh, spin-polarised): 10 min on 32 vCPUs (AMD EPYC).", "Together these used 5.9 vCPU-hours."]}}